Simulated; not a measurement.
{"fragment": "SiCl4", "formula": "SiCl4", "face": "NiSi(010)", "about": "Part of a network of reactions for the thermal atomic layer deposition of NiSi on itself. The slab was cut from the crystal at rev-vdW-DF2's lattice (a = 5.156, b = 3.364, c = 5.600 Å), and is 6.7 Å thick, with its lowest 40% of atoms held and Ni and Si outermost. In rev-vdW-DF2 its surface energy is 16% above that of the lowest face that was tried, (111), at chemical potentials midway between those of the film's equilibria with its two neighbouring solids. In rev-vdW-DF2's tests of this slab with Cl, CO and an adatom, a finer k-mesh than the energies' moved an energy of adsorption by up to 0.01 eV (0.9%), a wider cell (where the site was the same) by 0.05 eV (3.9%), and more held layers by 0.03 eV (2.3%), where the percentages are of those energies' mean size. Large adsorbates in the wide cell also shift the top atoms sideways, by up to 0.5 Å, which those tests don't cover. ", "method": "Plane-wave PAW DFT. rev-vdW-DF2 made the structures and vibrations, from starts that learned potentials proposed, and r²SCAN+rVV10, optB88-vdW and RPBE are single points on those structures. optB88-vdW is close kin to rev-vdW-DF2, so their agreement shows little, and RPBE has no dispersion, so it binds large fragments too weakly. A star marks what is adsorbed. Each fragment is alone in its cell on a clean face, where a film that grows is crowded and rough. Energies are electronic, with no zero-point energy unless they say so. The slab is Ni40Si40, with its lowest 32 atoms held, in a cell of 1.16 nm² by 25 Å, with a dipole correction. Its k-mesh is 2×2 shifted for structures and 3×3 shifted for energies, which are extrapolated from a Gaussian smearing of 0.2 eV. Each energy had a search for lower electronic states. rev-vdW-DF2's also tested for a magnet, and the other methods have spin only where it found one. Free molecules and solids were relaxed in rev-vdW-DF2 too, in cells and meshes of their own, and each method has one cutoff for them and the slab. Atoms count as bonded within 1.22 times the sum of their covalent radii plus 0.1 Å, and hollows of different stacking aren't told apart. Wavenumbers are with the slab held still, so by the reduced mass the stretch of a bond to one of its atoms is too low, by up to about half where that atom is much the lighter.", "search": "The learned potential PET-MAD relaxed 112 starts, which were made by bringing the free molecule down onto the face, so a form that lies behind a barrier isn't among them. It then tried 96 changes to the lowest. Another learned potential relaxed 144 more starts. DFT relaxed 5 of the proposed structures.", "known_errors": ["Against 9 binding energies of H, O and small molecules on Ru, Rh and Ir, derived from measurements, the mean absolute error was 0.33 eV (29% of the mean size) in rev-vdW-DF2, 0.49 (43%) in r²SCAN+rVV10, 0.33 (29%) in optB88-vdW and 0.29 (25%) in RPBE. In rev-vdW-DF2, all of them were too strong. RPBE's error is mostly that of NH₃ and two alkanes, which it binds too weakly or not at all. In rev-vdW-DF2, 7 differences between them of over 0.2 eV (0.61 on average) were 25% off, and 100% had the right sign. So rev-vdW-DF2 missed our pass mark (0.2 eV and 25%, with differences under 50% off and 85% right in sign). Trends between faces are barely tested. No measured case had a halogen, a precursor or a large ligand, or was on Mo or a compound.", "A random 75 early fragments were searched again, about three times as hard and from another seed. In rev-vdW-DF2 that found a state over 0.1 eV lower (3% of a mean formation energy) in 6 of them, by at most 0.8 eV. The larger ones among them had had about 50 to 65 starts on PET-MAD, where later ones have 112."], "adsorption_energy_eV": {"reaction": "SiCl4(g) → SiCl4*", "rev-vdW-DF2": -0.39, "r²SCAN+rVV10": -0.46, "optB88-vdW": -0.5, "RPBE": 0.28, "range": "0.78 eV, 191% of their mean size (0.11 eV without RPBE)", "signs": "differ, but only by RPBE's"}, "formation_energy_eV": {"reaction": "4 HCl(g) + SiH4(g) → SiCl4* + 4 H2(g)", "rev-vdW-DF2": -3.55, "r²SCAN+rVV10": -3.78, "optB88-vdW": -3.76, "RPBE": -2.47, "range": "1.31 eV, 39% of their mean size (0.23 eV without RPBE)", "signs": "agree"}, "desorption": {"about": "Whole, by detailed balance with an ideal gas, assuming that every collision sticks with no barrier, on 15 sites a nm². It may react sooner. The adsorbate's atoms vibrate harmonically on a rigid slab, with imaginary modes and those under 50 cm⁻¹ raised to that, which understates the entropy of what is loosely bound.", "°C": [200, 300, 400], "rev-vdW-DF2_zero_point_change_on_adsorbing_eV": 0.02, "free_energy_of_adsorption_at_10_Pa_eV": {"rev-vdW-DF2": [0.78, 1.01, 1.23], "r²SCAN+rVV10": [0.71, 0.94, 1.17], "optB88-vdW": [0.67, 0.9, 1.12]}, "log10_rate_constant_per_s": {"rev-vdW-DF2": [12.1, 12.6, 13.0], "r²SCAN+rVV10": [11.4, 12.0, 12.5], "optB88-vdW": [10.9, 11.6, 12.1], "range": [1.2, 1.0, 0.9]}, "unbound_at_this_structure_or_too_weakly_bound_for_a_rate_in": ["RPBE"]}, "in_rev-vdW-DF2": {"bonded": "no bond to the slab", "bonds_to_the_slab_Å": "none, and the nearest contact is 3.27 Å", "own_bonds_Å": {"Cl1–Si2": 2.04, "Si2–Cl3": 2.04, "Si2–Cl4": 2.04, "Si2–Cl5": 2.03}, "bader_charge_e": -0.05, "bader_charges_e": {"Cl1": -0.73, "Si2": 2.86, "Cl3": -0.73, "Cl4": -0.73, "Cl5": -0.71}, "work_function_eV": {"clean": 5.01, "with_it": 4.79}, "largest_move_of_a_slab_atom_Å": 0.04, "wavenumbers_cm-1": "10 15 21 32 33 35 138 139 202 205 206 392 569 577 593", "structure_Å": "Cl1 0.00 0.00 3.07; Si2 0.33 -1.82 3.94; Cl3 2.04 -2.63 3.17; Cl4 -1.25 -3.05 3.54; Cl5 0.53 -1.58 5.94"}, "run_times": ["a search for a fragment's poses with the learned potential PET-MAD (85 atoms): 1,111 s on 16 vCPUs (Intel Xeon).", "relaxations with a learned potential, and not DFT (85 atoms): 14 s on one shared H100.", "rev-vdW-DF2 relaxation of a slab, 6 runs (80 to 85 atoms): 40 to 587 s each on 16 vCPUs (AMD EPYC, Intel Xeon).", "rev-vdW-DF2 single point on a slab, with a search for lower electronic states, 3 runs (80 to 85 atoms): 38 to 545 s each on 16 vCPUs (AMD EPYC, Intel Xeon).", "r²SCAN+rVV10 single point on a slab, with a search for lower electronic states, 2 runs (80 to 85 atoms): 374 to 477 s each on 16 vCPUs (Intel Xeon).", "optB88-vdW single point on a slab, with a search for lower electronic states, 2 runs (80 to 85 atoms): 35 to 68 s each on 16 vCPUs (AMD EPYC, Intel Xeon).", "RPBE single point on a slab, with a search for lower electronic states, 2 runs (80 to 85 atoms): 28 to 95 s each on 16 vCPUs (AMD EPYC, Intel Xeon).", "rev-vdW-DF2 force constants of an adsorbate by finite differences in the DFT code (85 atoms): 529 s on 16 vCPUs (Intel Xeon)."]}